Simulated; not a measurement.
{"material": "amorphous SiO₂/largely crystalline HfO₂ with an oxide layer of 75% Zr and 25% Y", "family": "dipole layers between amorphous silica and largely crystalline hafnia", "design": {"dopant": "Y", "codopant": "Zr", "share": 75}, "added_cations_1e14_per_cm2": {"Y": 1.81, "Zr": 5.44}, "method": "Learned potentials made this structure. NEP89 quenched the two films, and PET-MAD relaxed them, and then, with every mass set to 25 u, melted the middle of the stack at 5000 K, held it at 3200 K for 4.5 ps, cooled it to 1400 K in 9 ps and then to 100 K, and relaxed it. r²SCAN at 500 eV (PAW, Γ point, dipole correction) then relaxed it for up to 12 steps, towards 0.12 eV/Å. Atoms tagged 0 stayed where the potentials put them, and those tagged 2 moved as one body. The undoped stacks' and crystalline oxides' values were calculated beforehand in the DFT code, with the same PAW files. A threshold shift is the vacuum step of a blank, which is the same stack with a layer of HfO₂, less this stack's.", "check_against_measurements": "This method missed its check: for six elements, differences between mean shifts were 0.32 V off, where 0.25 was allowed and predicting no change gives 0.44. That supports a large change's direction, and not its size. The other quantities are unchecked. Measured with Y alone, in other stacks: −0.14 V for 0.1 nm of its oxide, and −0.22 V for 0.7 nm (Zheng et al., IEEE Transactions on Electron Devices, 2022). No measured shift was compared for Zr.", "limits": "There is no silicon channel, gate metal or fixed charge, and the layer was put at the interface by hand. The potentials have no explicit long-range electrostatics. PET-MAD's energies favour large dipoles more than r²SCAN's do, so it probably exaggerates differences between layers. The slab's free faces can set its gap. The melt's height is fixed by an assumed volume for each oxide, which the added thickness mostly repeats.", "note": "This is one small glass. Its step scatters from glass to glass by 0.6 to 1.2 V, depending on the layer, so only the mean of many is a prediction. A state's shares are as the DFT code divides it among the atoms, and another division would give other shares.", "zero_of_the_shifts": "The blank only adds HfO₂ to HfO₂, which should shift nothing, yet its vacuum step lies 0.26 ± 0.05 V from that of the stack with no layer, for an unknown cause. So the zero of these shifts is unsure by about that much, and those from the blank were mostly more negative than the measured ones. This layer's mean shift is negative from the blank and positive from the stack with no layer, so the calculation doesn't show which way it moves a threshold.", "threshold_shift_of_all_cells_V": {"mean": -0.12, "standard_error": 0.061, "cells": 127, "mean_from_the_stack_with_no_layer": 0.141}, "r2SCAN": {"vacuum_step_hafnia_less_silica_eV": -0.576, "slab_gap_eV": 4.194, "highest_filled_state_shares": {"O": 0.95, "Si": 0.0, "Hf": 0.05, "Zr": 0.0, "Y": 0.0}, "lowest_empty_state_shares": {"O": 0.34, "Si": 0.01, "Hf": 0.05, "Zr": 0.59, "Y": 0.01}, "threshold_shift_V": -0.793, "largest_force_left_eV_per_angstrom": 0.189, "dopants": {"Y": {"effective_coordination_number": 5.41, "oxygen_bond_angstrom": 2.297, "share_of_its_oxygens_on_Si": 0.64, "share_of_its_oxygens_on_Hf": 0.45}, "Zr": {"effective_coordination_number": 5.43, "oxygen_bond_angstrom": 2.092, "share_of_its_oxygens_on_Si": 0.48, "share_of_its_oxygens_on_Hf": 0.36}}, "Si_O_Si_bridges": 40, "oxygens_on_one_Si": 16, "O_O_bonds": 0}, "structure_from_the_learned_potentials": {"cell_angstrom": [10.5, 10.5, 29.0], "elements": "O O Si O O O O Si Si O O Si O O O Si O O Si Si Si O O Si O O O Si O O Si Si O O O O O Si Si O O O Si Si O O Si O O Si O O O O O O O O O Si O Si Si O O O O Si Si O O Si Hf O O O Hf Hf O O O Hf O Hf O Hf Hf O O Hf Hf O O O O Hf O O O O Hf Hf O Hf Hf O O O O O O O O O Hf Hf Hf Hf O O O O O Hf O O Hf O O O O Hf O O O Hf Hf O O O Hf O O O O O O Zr O O Zr Zr O O O O Zr O Zr Y O Y O Zr O O O", "tags": "10001011101011000110110111110011001110110101000100010101111001010000100011221212111121222222212221121212211211221112122212211111111212221122122111111111111111111111111", "positions_angstrom": [[9.269, 5.438, 12.424], [0.514, 7.755, 7.949], [7.578, 5.099, 5.988], [5.448, 2.96, 7.342], [0.258, 2.27, 12.423], [6.96, 9.418, 5.77], [9.963, 9.331, 14.192], [0.297, 8.051, 13.541], [2.856, 0.43, 9.52], [1.35, 4.02, 5.403], [7.484, 10.165, 15.391], [0.034, 3.964, 6.388], [1.695, 1.329, 10.33], [7.922, 0.03, 12.917], [3.249, 5.728, 5.633], [6.077, 6.374, 8.241], [7.47, 6.648, 5.414], [10.053, 6.159, 9.887], [1.67, 1.616, 11.935], [3.808, 7.034, 6.398], [6.176, 2.807, 10.568], [6.332, 4.1, 11.569], [5.039, 7.69, 5.569], [10.22, 2.622, 13.95], [1.4, 5.704, 11.794], [7.568, 10.317, 10.414], [7.449, 2.36, 9.635], [5.575, 5.541, 11.222], [6.71, 7.757, 7.674], [0.316, 5.029, 7.579], [7.849, 0.824, 9.167], [3.65, 2.348, 14.056], [4.504, 6.445, 7.772], [2.979, 3.756, 7.474], [10.453, 1.338, 14.867], [3.691, 10.31, 10.736], [6.361, 2.05, 16.358], [4.164, 3.02, 8.299], [10.287, 6.232, 11.503], [7.827, 7.98, 14.011], [4.05, 3.232, 5.151], [2.058, 6.118, 9.296], [5.555, 2.891, 5.735], [8.292, 9.525, 14.147], [9.461, 0.794, 8.582], [3.743, 1.508, 8.707], [9.966, 0.881, 7.052], [6.029, 1.54, 11.596], [0.534, 10.145, 6.739], [2.902, 4.169, 5.883], [2.411, 9.718, 8.479], [6.112, 6.153, 9.822], [6.595, 4.036, 5.223], [4.161, 3.867, 14.358], [0.008, 2.388, 6.775], [0.475, 4.015, 14.42], [2.983, 7.765, 11.274], [3.93, 5.372, 11.186], [10.372, 7.81, 11.986], [0.559, 6.25, 8.59], [9.084, 4.483, 5.822], [6.72, 0.042, 11.804], [1.488, 8.949, 7.393], [4.907, 3.415, 9.708], [8.576, 0.774, 6.242], [6.12, 1.372, 5.56], [6.996, 5.216, 7.523], [7.029, 0.372, 6.496], [2.636, 6.276, 10.807], [2.605, 8.134, 6.507], [6.599, 0.377, 8.121], [6.583, 7.89, 6.05], [1.695, 2.038, 18.576], [2.925, 9.06, 20.16], [6.554, 5.552, 23.841], [1.635, 0.304, 22.035], [4.217, 3.736, 19.615], [2.746, 9.05, 22.317], [8.277, 3.681, 18.134], [9.412, 3.802, 21.837], [8.135, 5.548, 20.107], [0.745, 5.507, 17.442], [8.026, 0.272, 18.328], [9.648, 3.691, 19.685], [4.112, 2.054, 23.806], [1.626, 9.214, 18.417], [0.16, 0.3, 23.422], [4.165, 0.304, 21.841], [9.361, 2.053, 23.797], [2.749, 2.053, 22.326], [7.996, 5.551, 22.314], [9.359, 5.556, 23.793], [6.556, 9.046, 23.842], [2.985, 2.01, 20.229], [1.303, 2.052, 23.849], [5.411, 0.298, 23.426], [4.163, 3.8, 21.842], [0.406, 0.401, 18.139], [1.907, 0.198, 12.73], [6.882, 3.799, 22.034], [4.22, 7.413, 19.663], [5.409, 7.298, 23.42], [0.22, 9.123, 19.958], [5.41, 3.799, 23.427], [7.998, 2.05, 22.319], [1.682, 9.213, 16.326], [0.615, 7.435, 18.135], [1.632, 3.801, 22.036], [3.411, 5.592, 20.091], [5.498, 9.1, 20.001], [9.41, 7.3, 21.83], [6.882, 0.3, 22.032], [9.518, 5.509, 16.507], [0.429, 3.539, 17.983], [9.212, 5.258, 14.502], [0.157, 3.801, 23.425], [6.94, 8.952, 18.602], [2.746, 5.553, 22.32], [1.302, 5.554, 23.843], [9.414, 0.305, 21.835], [3.351, 7.946, 17.908], [4.16, 7.299, 21.836], [6.555, 2.047, 23.846], [4.315, 0.26, 19.66], [0.29, 2.051, 20.073], [1.847, 8.477, 13.786], [9.554, 0.345, 19.709], [8.244, 2.074, 20.165], [5.46, 1.929, 19.625], [3.743, 9.774, 14.734], [0.111, 5.505, 19.541], [0.157, 7.301, 23.417], [8.214, 9.028, 20.196], [1.629, 7.302, 22.025], [4.112, 9.049, 23.792], [7.996, 9.05, 22.312], [7.367, 5.559, 18.297], [5.54, 10.366, 17.77], [6.88, 7.3, 22.024], [1.304, 9.048, 23.842], [9.71, 7.374, 19.689], [9.361, 9.052, 23.787], [4.111, 5.554, 23.797], [4.0, 6.842, 14.224], [5.986, 6.502, 12.41], [0.17, 6.67, 14.334], [7.094, 5.335, 14.975], [5.543, 0.015, 15.732], [5.605, 9.504, 12.382], [5.894, 6.992, 18.612], [6.97, 2.094, 18.304], [3.305, 7.949, 15.836], [5.844, 4.259, 18.562], [2.599, 1.736, 15.112], [2.898, 2.527, 12.572], [5.038, 1.474, 14.146], [1.507, 0.033, 14.838], [2.943, 0.388, 18.208], [3.544, 9.279, 12.421], [6.461, 3.183, 14.529], [8.671, 3.2, 14.088], [2.381, 5.273, 14.068], [5.468, 8.301, 15.863], [6.099, 6.992, 14.314], [8.333, 7.449, 18.16], [3.037, 3.487, 18.112], [2.204, 6.048, 16.105]]}, "structure_after_r2SCAN": {"cell_angstrom": [10.5, 10.5, 29.0], "elements": "O O Si O O O O Si Si O O Si O O O Si O O Si Si Si O O Si O O O Si O O Si Si O O O O O Si Si O O O Si Si O O Si O O Si O O O O O O O O O Si O Si Si O O O O Si Si O O Si Hf O O O Hf Hf O O O Hf O Hf O Hf Hf O O Hf Hf O O O O Hf O O O O Hf Hf O Hf Hf O O O O O O O O O Hf Hf Hf Hf O O O O O Hf O O Hf O O O O Hf O O O Hf Hf O O O Hf O O O O O O Zr O O Zr Zr O O O O Zr O Zr Y O Y O Zr O O O", "tags": "10001011101011000110110111110011001110110101000100010101111001010000100011221212111121222222212221121212211211221112122212211111111212221122122111111111111111111111111", "positions_angstrom": [[9.221, 5.755, 12.35], [0.514, 7.755, 7.949], [7.578, 5.099, 5.988], [5.448, 2.96, 7.342], [0.234, 2.599, 12.209], [6.96, 9.418, 5.77], [10.037, 9.689, 13.962], [0.328, 8.376, 13.324], [2.824, 0.452, 9.492], [1.35, 4.02, 5.403], [7.571, 10.333, 15.313], [0.034, 3.964, 6.388], [1.622, 1.386, 10.17], [7.854, 0.309, 12.848], [3.249, 5.728, 5.633], [6.077, 6.374, 8.241], [7.47, 6.648, 5.414], [10.022, 6.233, 9.832], [1.6, 1.829, 11.741], [3.808, 7.034, 6.398], [6.14, 2.722, 10.485], [6.284, 3.961, 11.559], [5.039, 7.69, 5.569], [10.206, 3.024, 13.733], [1.383, 5.922, 11.693], [7.626, 10.236, 10.371], [7.472, 2.334, 9.616], [5.573, 5.452, 11.204], [6.71, 7.757, 7.674], [0.316, 5.029, 7.579], [7.868, 0.793, 9.158], [3.648, 2.716, 13.705], [4.504, 6.445, 7.772], [2.979, 3.756, 7.474], [10.447, 1.742, 14.663], [3.686, 10.387, 10.706], [6.418, 2.437, 15.834], [4.164, 3.02, 8.299], [10.275, 6.466, 11.422], [7.982, 8.247, 13.767], [4.05, 3.232, 5.151], [2.075, 6.097, 9.22], [5.555, 2.891, 5.735], [8.376, 9.801, 14.03], [9.461, 0.794, 8.582], [3.743, 1.508, 8.707], [9.966, 0.881, 7.052], [5.88, 1.377, 11.335], [0.534, 10.145, 6.739], [2.902, 4.169, 5.883], [2.411, 9.718, 8.479], [6.129, 6.114, 9.83], [6.595, 4.036, 5.223], [4.113, 4.256, 13.988], [0.008, 2.388, 6.775], [0.515, 4.386, 14.198], [3.049, 7.865, 11.072], [3.925, 5.44, 11.158], [10.409, 8.078, 11.777], [0.559, 6.25, 8.59], [9.084, 4.483, 5.822], [6.717, 0.016, 11.709], [1.488, 8.949, 7.393], [4.907, 3.456, 9.678], [8.576, 0.774, 6.242], [6.12, 1.372, 5.56], [6.996, 5.216, 7.523], [7.029, 0.372, 6.496], [2.662, 6.372, 10.704], [2.605, 8.134, 6.507], [6.599, 0.377, 8.121], [6.583, 7.89, 6.05], [1.6, 2.455, 18.1], [2.945, 9.535, 19.677], [6.531, 6.009, 23.307], [1.612, 0.761, 21.501], [4.159, 4.239, 19.078], [2.723, 9.508, 21.782], [8.18, 4.101, 17.588], [9.389, 4.259, 21.302], [8.197, 5.99, 19.482], [1.06, 5.767, 17.259], [8.008, 0.731, 17.837], [9.55, 4.132, 19.153], [4.089, 2.511, 23.271], [1.618, 9.608, 18.025], [0.136, 0.757, 22.888], [4.142, 0.761, 21.307], [9.337, 2.51, 23.262], [2.726, 2.51, 21.791], [7.973, 6.008, 21.779], [9.336, 6.013, 23.258], [6.532, 9.504, 23.307], [2.954, 2.507, 19.674], [1.28, 2.509, 23.315], [5.388, 0.755, 22.892], [4.139, 4.258, 21.307], [0.385, 0.792, 17.642], [1.808, 0.447, 12.584], [6.858, 4.256, 21.5], [4.315, 7.883, 19.201], [5.386, 7.756, 22.885], [0.167, 9.529, 19.472], [5.387, 4.257, 22.892], [7.975, 2.508, 21.784], [1.659, 9.521, 15.964], [0.764, 7.752, 17.814], [1.609, 4.259, 21.501], [3.404, 6.078, 19.58], [5.523, 9.597, 19.431], [9.386, 7.757, 21.296], [6.859, 0.757, 21.497], [9.74, 5.912, 16.35], [0.27, 3.859, 17.485], [9.263, 5.649, 14.453], [0.134, 4.258, 22.89], [6.972, 9.388, 18.016], [2.723, 6.01, 21.785], [1.279, 6.011, 23.309], [9.391, 0.762, 21.3], [3.404, 8.409, 17.513], [4.137, 7.756, 21.301], [6.532, 2.505, 23.311], [4.301, 0.734, 19.137], [0.235, 2.46, 19.59], [1.893, 8.711, 13.547], [9.522, 0.752, 19.198], [8.184, 2.523, 19.643], [5.391, 2.434, 19.103], [3.761, 10.19, 14.433], [0.229, 5.832, 19.197], [0.134, 7.758, 22.882], [8.192, 9.436, 19.641], [1.606, 7.759, 21.49], [4.089, 9.506, 23.257], [7.973, 9.507, 21.777], [7.334, 5.993, 17.593], [5.508, 10.905, 17.279], [6.857, 7.758, 21.49], [1.281, 9.505, 23.307], [9.696, 7.715, 19.151], [9.338, 9.509, 23.252], [4.087, 6.011, 23.262], [4.067, 7.391, 13.762], [6.116, 6.194, 12.497], [0.2, 7.023, 14.147], [7.12, 5.846, 15.118], [5.615, 0.489, 15.309], [5.714, 9.401, 12.373], [5.952, 7.426, 18.151], [6.93, 2.526, 17.822], [3.331, 8.352, 15.506], [5.743, 4.74, 17.964], [2.636, 2.154, 14.828], [2.881, 2.749, 12.233], [5.068, 1.916, 13.758], [1.508, 0.475, 14.632], [2.902, 0.839, 17.71], [3.55, 9.337, 12.357], [6.429, 3.764, 14.123], [8.671, 3.613, 13.913], [2.397, 5.67, 13.82], [5.498, 8.676, 15.564], [6.164, 7.449, 14.068], [8.362, 7.898, 17.572], [2.746, 4.198, 17.686], [2.377, 6.47, 15.789]]}, "run_times": ["melt and quench of 2 cells with the learned potential PET-MAD, 64 runs (167 atoms): 2,131 to 6,857 s each on 4 vCPUs (AMD EPYC, Intel Xeon).", "r²SCAN relaxation, 127 runs (167 atoms): 118 to 1,053 s each on 16 vCPUs (AMD EPYC, Intel Xeon).", "HSE06 single point, 4 runs (167 atoms): 379 to 1,100 s each on 16 vCPUs (AMD EPYC)."]}